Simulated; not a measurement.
{"formula": "Sc4Au2In5", "space_group": "P2/m", "property": "electric field gradients and quadrupole couplings", "method": {"name": "r²SCAN", "program": "dft", "known_error": "These runs use's own PAW data, which differ from the ground state's."}, "notes": ["The gradients are for atoms at rest. Vzz is the tensor's principal value of largest size. A coupling is the size of eQVzz/h, for the isotope's tabulated quadrupole moment Q (Stone, IAEA, INDC(NDS)-0833, 2021). A site's number counts its element's sites in the structure's order.", "Spin–orbit coupling is left out, which can move the gradients at and beside Au and In. In our tests it moved some heavy elements' by next to nothing, and Bi's in Bi₂Se₃ by over half."], "caution": "Some of these results are doubtful; see the notes after them.", "structure": {"cell": {"a": 7.602, "b": 3.364, "c": 9.453, "beta": 94.36}, "sites": [["Sc", "2m", 0.2761, 0, 0.5694], ["Sc", "2m", 0.3071, 0, 0.1365], ["Au", "2n", 0.4198, 0.5, 0.362], ["In", "1b", 0, 0.5, 0], ["In", "2n", 0.0366, 0.5, 0.3287], ["In", "2n", 0.3431, 0.5, 0.8604]], "relaxed_in": "r²SCAN", "starting_structure": "a calculated one from the Alexandria database"}, "values": {"sites": {"Sc1": {"Vzz_1e21_V_per_m2": 1.89, "asymmetry": 0.05, "isotope": "45Sc", "quadrupole_coupling_size_MHz": 10.1, "highest_NQR_line_MHz": 2.16}, "Sc2": {"Vzz_1e21_V_per_m2": 2.26, "asymmetry": 0.11, "isotope": "45Sc", "quadrupole_coupling_size_MHz": 12.0, "highest_NQR_line_MHz": 2.58}, "Au": {"Vzz_1e21_V_per_m2": 20.5, "asymmetry": 0.86, "Vzz_axis": "along b", "isotope": "197Au", "quadrupole_coupling_size_MHz": 272, "highest_NQR_line_MHz": 151}, "In1": {"Vzz_1e21_V_per_m2": -16.9, "asymmetry": 0.56, "isotope": "115In", "quadrupole_coupling_size_MHz": 315, "highest_NQR_line_MHz": 51.1}, "In2": {"Vzz_1e21_V_per_m2": -10.6, "asymmetry": 0.37, "isotope": "115In", "quadrupole_coupling_size_MHz": 198, "highest_NQR_line_MHz": 32.6}, "In3": {"Vzz_1e21_V_per_m2": -8.89, "asymmetry": 0.48, "isotope": "115In", "quadrupole_coupling_size_MHz": 166, "highest_NQR_line_MHz": 27.1}}}, "ground_state": {"method": "r²SCAN", "program": "dft", "energy_above_hull_meV_per_atom": 27, "magnetic_order": "none"}, "notes_on_the_results": {"notes": ["By Löwdin's projections in the DFT code, Au's d orbitals hold 9.55 electrons, and dxy + dx²−y² − (dxz + dyz)/2 − dz² is −0.04, with z along the axis of Vzz. These counts move charge from anions to cations, so they compare only between sites with like neighbours, and to about 0.03 electron. A positive imbalance makes Vzz more positive, but uneven p orbitals, which aren't counted, often outweigh it.", "The gradient at Au is less sure than the known error says. Those of linear gold(I) were 11 to 38% too small, and those of square-planar gold(III) up to 1.9 mm/s off, most of all where the measured one is near zero.", "At Sc1, Sc2, In1, In2 and In3, a coarser mesh of k-points may change the gradient by up to a quarter, or by 0.04 × 10²¹ V/m² where it is small.", "Where the asymmetry is near 1, Vzz's sign and axis say little."]}, "run_times": {"this_property": ["r²SCAN single point with electric field gradients (11 atoms, 780 k-points): 40 s on 4 vCPUs (AMD EPYC).", "r²SCAN single point with electric field gradients on a coarser k-mesh as a check (11 atoms, 360 k-points): 80 s on 4 vCPUs (Intel Xeon).", "r²SCAN single point (11 atoms, 360 k-points): 28 s on 16 vCPUs (Intel Xeon).", "Together these used 15 vCPU-minutes."]}}